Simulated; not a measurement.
{"formula": "Ra2MnCmO6", "space_group": "Fm-3m", "property": "magnetic ground state among collinear orders", "method": {"name": "r²SCAN+U (U = 1.7 eV on Mn)", "program": "dft", "known_error": "On oxides and halides with a U in our tests, it told rightly whether a magnet has a net moment or is an antiferromagnet in 158 of 184, missed measured ordered moments by 0.3 μB on average, and gave an order to 10 of 11 that really have none."}, "notes": ["The moments are spins alone, and a site's is that within a sphere whose radius is about 0.4 of its atom's shortest bond.", "The values with spin–orbit coupling rest on a further run, with no atom moved and the spins started along c. All the others leave it out.", "The polarisation is averaged over about 0.1 eV.", "Nearly all the compounds of Cm and Ra from which the hull is built are copies of like elements' compounds, so a missing competing phase is likelier than usual.", "The fillings of the 5f orbitals in these states weren't compared, so some of the difference between them may not be a coupling of the spins."], "caution": "Some of these results are doubtful; see the notes after them.", "values": {"magnetic_order": "ferromagnetic", "kind_of_order_is_decided_in_this_method": true, "net_moment_μB_per_formula_unit": 9.0, "magnetisation_T": 0.71, "site_moments_μB": {"Mn": 2.9, "Cm": 5.73, "O": -0.1}, "spin_polarisation_at_fermi_level_percent": 100, "whole_band_gap_of_the_insulating_spin_eV": 3.57, "with_spin_orbit": {"sizes_of_spin_moments_μB": {"Mn": 2.91, "Cm": 5.46}, "net_spin_moment_μB_per_formula_unit": 8.82}, "without_it_on_the_same_k_points": {"sizes_of_spin_moments_μB": {"Mn": 2.9, "Cm": 5.73}, "net_spin_moment_μB_per_formula_unit": 9.0}, "list_of_orders": [{"order": "parallel spins", "energy_meV_per_magnetic_atom": 0}, {"order": "spins opposed in 1/4 of the Cm–Mn pairs at 4.19 Å", "energy_meV_per_magnetic_atom": 19.6}, {"order": "spins opposed in 1/6 of the Cm–Mn pairs at 4.19 Å", "energy_meV_per_magnetic_atom": 39}, {"order": "spins opposed in 1/3 of the Cm–Mn pairs at 4.19 Å", "energy_meV_per_magnetic_atom": 47}, {"order": "Cm opposed to Mn (spins opposed in all of the Cm–Mn pairs at 4.19 Å)", "energy_meV_per_magnetic_atom": 86}]}, "structure": {"cell": {"a": 8.384}, "sites": [["Ra", "8c", 0.25, 0.25, 0.25], ["Mn", "4a", 0, 0, 0], ["Cm", "4b", 0.5, 0.5, 0.5], ["O", "24e", 0.2338, 0, 0]], "relaxed_in": "r²SCAN+U (U = 1.7 eV on Mn)", "starting_structure": "a guess, made by putting other elements into another crystal's structure, with its cell estimated from like compounds, by learned potentials and a fit to DFT's volumes"}, "ground_state": {"method": "r²SCAN+U", "program": "dft", "energy_above_hull_meV_per_atom": 64}, "notes_on_the_results": {"notes": ["By their coarse meshes of k-points, the list's energies can be several meV off.", "The pairs that O bridges at over 140° are Cm–O–Mn at 4.19 Å (180°).", "This is the lowest state found from seven collinear starts. The list's distances and energies, per Mn or Cm atom, are from rougher runs with fewer k-points, on the structure relaxed from parallel spins. With the two compared states relaxed and with the full k-points, the best other state of short period (spins opposed in 1/3 of the pairs at 4.19 Å) lies 41 meV per Mn or Cm atom higher. An order that turns over less often, as with two layers up and two down, or unevenly, as with one spin in four, lies closer to parallel spins, at +16.1 meV per Mn or Cm atom with the full k-points, but isn't counted as the best other state. The list leaves out further states, from +78 up.", "The electrons with a U may settle in several states, and this is the lowest that a search found in this cell.", "It is a half-metal, with its gap in the minority spin.", "The crystal comes out as a metal with its U, which suits insulators: a U favours moments, and an order of charges or orbitals that would open a gap can be missed."]}}